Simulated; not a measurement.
{"formula": "La3IrO7", "space_group": "Cmcm", "property": "a calculation that gave no result", "of": {"calculation": "a search for hops in a learned potential", "settings": {"ion": "O", "by": "vacancy"}}, "method": {"name": "a search for hops in a learned potential, for the crystal as relaxed in r²SCAN", "program": "UPET 0.3.1, and the DFT code"}, "notes": ["The remaining notes are on the crystal's structure and ground state.", "The ground state's band edges weren't searched for again with spin–orbit coupling, so its gap with that may be too wide. The ground state's two gaps alone don't show whether spin–orbit coupling has inverted the bands.", "The magnetic orders were compared without spin–orbit coupling, which is strong on Ir, and can change which is lowest.", "r²SCAN can choose the wrong magnetic order, or give one to a crystal that really has none."], "caution": "The crystal's structure or ground state is in some doubt; see the notes after the results.", "structure": {"cell": {"a": 11.26, "b": 7.448, "c": 7.61}, "sites": [["La", "4a", 0, 0, 0], ["La", "8g", 0.2209, 0.3153, 0.25], ["Ir", "4b", 0, 0.5, 0], ["O", "4c", 0, 0.4112, 0.25], ["O", "8g", 0.13, 0.0309, 0.25], ["O", "16h", 0.1249, 0.3198, 0.5418]], "relaxed_in": "r²SCAN", "starting_structure": "a calculated one from the Materials Project"}, "ground_state": {"method": "r²SCAN", "program": "dft", "energy_above_hull_meV_per_atom": 0, "magnetic_order": "antiferromagnetic"}, "notes_on_the_results": {"notes": ["No barrier is given for O by vacancies, since the search in the learned potential failed to reach the saddle of a hop that may decide the barrier. So DFT had no sound path to calculate. The search ran in the learned potential PET-OMat, in a supercell of 88 atoms that repeats every 10.2 Å, with the crystal's lattice held. The vacancy and its saddles were then relaxed again in a cell of 264 atoms (14.9 Å), whose energies are given. The potential has no notion of charge. In PET-OMat the perfect supercell is slightly unstable: relaxed from small random shifts, its atoms end up to 0.26 Å from their sites, and its energy falls by 0.8 meV per atom, or 0.07 eV in all. The hops are those of the distorted supercell, with one of each kind standing for the rest. The vacancy is split, with one O between two empty sites, O3 and O3, that lie 2.76 Å apart (that O has 1 Ir at 1.90 Å and 2 La at 2.49 to 2.57 Å). It is 0.01 eV higher at O2; 0.19 eV higher when spread out, with 2 O atoms off their sites in place of 3, whose sites span 3.94 Å; and 0.84 eV higher at O1. A plain vacancy at O3 isn't stable. Energies are counted from the vacancy's lowest form. The vacancy's lowest hops are one from the split form on O3/O3 to the spread-out form on O3/O3/O3, of 0.77 Å, with its saddle at 0.19 eV; one from the spread-out form on O3/O3/O3 to the spread-out form on O3/O3/O3, in which 3 atoms move together, by 2.81, 0.88 and 0.88 Å, at 0.54 eV; one from the split form on O3/O3 to the split form on O3/O3, in which 3 atoms move, but not in step, by 2.81, 1.74 and 1.17 Å, at 0.59 eV (0.41 in the smaller cell); one from the split form on O3/O3 to the spread-out form on O3/O3/O3, in which 3 atoms move, but not in step, by 2.81, 1.51 and 1.14 Å, at 0.61 eV (0.42 in the smaller cell); one from O2 to the spread-out form on O3/O3/O3, in which 3 atoms move together, by 3.09, 1.47 and 0.77 Å, at 0.65 eV (0.94 in the smaller cell). Of 80 candidate hops, 44 were followed to a saddle, and 24 of those proved to be several hops in a row. As the potential relaxes them, without DFT, the hops that it followed to a saddle cross the crystal along c at 0.65 eV, which is at best an upper limit. That figure doesn't count as a value. Halfway along, and roughly relaxed by the potential in the smaller cell, one hop whose saddle wasn't reached lies at 0.27 eV. The search broke down there, so that is no result. Every barrier, place, length and energy here, but the perfect crystal's, comes from structures that the learned potential relaxed and DFT didn't. Fixed settings of the search for hops, unless a run says otherwise: BFGS relaxes the defect's forms to 0.015 eV/Å or for 150 steps, whichever comes first. Each hop is first relaxed halfway along, in up to 5 of the roomiest ways past the atoms in between. Only hops that may bear on a barrier, and a few more, get a band, by one of those ways. Another way gets one only if its middle lies below that band's top, so a lower way can be missed. A band starts with 5 to 9 images between its ends, and has springs of 1 eV/Å² and the improved tangent. FIRE moves it to 0.3 eV/Å or for 25 steps, and then, with its top image climbing and looser limits for the others, to 0.04 eV/Å or for 80 steps. A band that passes a resting place is split there. A top image that hasn't settled is then moved on its own, by BFGS. A hop is given up if its ends relax to other places, if over 0.12 eV/Å is left on its top image, or if an atom jumps over 2.2 Å between images. In a larger cell BFGS relaxes each form and saddle to 0.01 eV/Å or for 110 steps, with a saddle kept from moving along its band. Any band still running 120 minutes into the search is stopped, and so is any relaxation at 180 minutes. Within one search, any second potential only recalculates the energies, with no atom moved, and its figures aren't given here.", "The remaining notes are on the crystal's structure and ground state.", "Without a U, the gap in r²SCAN of a compound with moments on an open d shell can be several times too narrow.", "By the formula's charges, its Ir has four 5d electrons, and in an octahedron spin–orbit coupling usually leaves such an ion with no moment (J = 0). So the real crystal may well have no moments on Ir, and no order of them. In our tests K₂OsBr₆ and Ba₂YIrO₆ kept their moments even with the coupling, though both are really non-magnetic (Warzanowski et al., doi:10.1103/PhysRevB.108.125120, 2023; and Hammerath et al., arXiv:1707.06027, 2017)."]}, "run_times": {"this_calculation": ["The learned potential PET-OMat, relaxations and nudged elastic bands for a vacancy's hops, then single points of the smaller cell in MACE-MPA-0 (87 atoms, at least 44 paths, minima and saddles relaxed again with 263 atoms): 2.1 h on 16 vCPUs (AMD EPYC)."]}}